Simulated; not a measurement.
{"formula": "NaPaNp2O8", "space_group": "C2", "property": "band gap", "method": {"name": "HSE06, without phonons or spin–orbit coupling", "program": "dft", "known_error": "We have no test on such magnets, and in our tests on four magnetic dioxides of actinides HSE06 missed the measured gap by 0.3 eV on average."}, "notes": ["The least direct gap is taken within one spin.", "HSE06's band edges were sought on its k-mesh, at points where the ground state's bands lie at or near their edges, and where its own levels pointed to a narrower gap. So a place that symmetry doesn't fix is usually taken from those bands, and is only rough.", "Spin–orbit coupling, which is left out, splits a partly filled f shell, and may change this gap markedly.", "Coordinates of k are in the reciprocal axes of the conventional cell.", "The remaining notes are on the crystal's structure and ground state.", "Few compounds of Pa have been made, so a missing competing phase is likelier than usual.", "A partly filled 5f shell has several states in r²SCAN, and a calculation can end in one that is up to 0.1 eV per atom above the lowest, with another gap and another ranking of the magnetic orders. An order of the 5f electrons can distort a crystal far more here than it really does: in our tests it strained a cubic one by 3.5%.", "The ground state's moments on neptunium are the spins alone, without the orbital moments that spin–orbit coupling brings. The real moments on neptunium, and their order, may be quite different, or they may vanish.", "r²SCAN puts the filled 5f levels of neptunium too high and the empty ones too low, so the real gap may be much wider than r²SCAN's, as it was by 1.5 to 2 eV in our tests of three dioxides.", "r²SCAN can choose the wrong magnetic order, or give one to a crystal that really has none."], "caution": "The crystal's structure or ground state is in some doubt; see the notes after the results.", "values": {"band_gap_eV": 3.2, "gap_type": "between opposite spins", "valence_top_at": "near k = (0, 0.67, 0)", "conduction_bottom_at": "Γ", "least_direct_gap_eV": 3.27, "least_direct_gap_at": "Γ", "band_gap_with_spin_orbit_eV": null}, "structure": {"cell": {"a": 7.295, "b": 7.961, "c": 6.22, "beta": 121.14}, "sites": [["Na", "2a", 0, 0, 0], ["Pa", "2b", 0, 0.7613, 0.5], ["Np", "2a", 0, 0.5114, 0], ["Np", "2b", 0, 0.2456, 0.5], ["O", "4c", 0.1021, 0.5163, 0.7486], ["O", "4c", 0.106, 0.2422, 0.2617], ["O", "4c", 0.1322, 0.7616, 0.2603], ["O", "4c", 0.158, 0.9923, 0.7278]], "relaxed_in": "r²SCAN", "starting_structure": "a calculated one from the Alexandria database"}, "ground_state": {"method": "r²SCAN", "program": "dft", "energy_above_hull_meV_per_atom": 41, "band_gap_eV": 1.13, "band_gap_with_spin_orbit_eV": 0.97, "magnetic_order": "ferrimagnetic"}, "notes_on_the_results": {"notes": ["The valence top is in the spin of the positive moments, and the conduction bottom in the other.", "HSE06 with spin–orbit coupling isn't set up here for magnets. The change that the coupling makes in r²SCAN would leave a gap of 3.04 eV, but what it does to this partly filled shell there needn't hold in HSE06.", "The remaining notes are on the crystal's structure and ground state.", "The crystal's relaxation began in space group I-4m2 with 12 atoms in the primitive cell, and didn't keep that symmetry.", "Against the structure on which the magnetic orders were first compared, the lowest one's relaxation strains the crystal by up to 5.7% and shifts atoms by up to 0.28 Å."]}, "run_times": {"this_property": ["HSE06 single point with band energies, 2 runs (12 atoms, 45 k-points, bands at 6 k-points, spin-polarised): 1.8 to 2.0 min each on 16 vCPUs (AMD EPYC).", "PBEsol+U single point, 2 runs (12 atoms, 16 k-points, spin-polarised): 16 to 19 s each on 4 vCPUs (Intel Xeon).", "PBEsol+U search for the lowest filling of the orbitals (12 atoms, 16 k-points, spin-polarised, light settings): 56 s on 4 vCPUs (Intel Xeon).", "Together these used 67 vCPU-minutes."]}}